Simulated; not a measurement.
{"formula": "Cs3CuCl5", "space_group": "Ibam", "property": "relaxed structure and formation energy", "method": {"name": "r²SCAN+rVV10", "program": "dft"}, "notes": ["A learned potential took the relaxation's first steps, and DFT finished it. No distortion of lower symmetry was looked for, except any that an order of spins or orbitals brings, so the crystal may be unstable against one.", "The hull is built from a list of measured and predicted phases of these elements, in the same method. Most of those were relaxed by a learned potential and then loosely by DFT, which in a few left the potential's cell as it was.", "In our tests the cohesive energies of 22 transition metals missed by 0.4 eV per atom on average, and a compound carries its elements' errors in proportion.", "A label such as Cs1 counts that element's sites, in the structure's order.", "The formation energy is relative to bcc Cs, fcc Cu and Cl₂ molecules.", "Without a U, the gap in r²SCAN+rVV10 of a compound with moments on an open d shell can be several times too narrow.", "r²SCAN+rVV10 can choose the wrong magnetic order, or give one to a crystal that really has none."], "caution": "Some of these results are doubtful; see the notes after them.", "values": {"formation_energy_eV_per_atom": -1.843, "energy_above_hull_meV_per_atom": 24, "cohesive_energy_eV_per_atom": 3.29, "band_gap_eV": 0.69, "gap_is_direct": false, "least_direct_gap_eV": 0.74, "density_g_per_cm3": 3.55, "volume_Å3_per_atom": 33.27, "magnetic_order": "ferromagnetic", "kind_of_order_is_decided_in_this_method": false, "net_moment_μB_per_formula_unit": 1.0, "dimensions_of_bonding": 3, "is_polar": false, "nearest_neighbours_Å": {"Cu–Cl": 2.24, "Cs–Cl": 3.33}, "neighbours": {"Cs1": "10 Cl (4 at 3.64, 2 at 3.65 and 4 at 3.92 Å)", "Cs2": "8 Cl at 3.33 to 3.67 Å", "Cu": "4 Cl at 2.24 Å [CuCl₄ tetrahedron, angles 104 to 122°]", "Cl1": "6 Cs (2 at 3.33, 2 at 3.44 and 2 at 3.65 Å)", "Cl2": "1 Cu at 2.24 Å and 5 Cs at 3.42 to 3.92 Å"}, "lowest_mixture_of_other_formulas": [{"formula": "Cs2CuCl4", "space_group": "Cmce", "share_of_atoms": 0.778, "formation_energy_eV_per_atom": -1.732, "structure_is_by_analogy": true}, {"formula": "CsCl", "space_group": "Pm-3m", "share_of_atoms": 0.222, "formation_energy_eV_per_atom": -2.341, "structure_is_from": "the Materials Project"}], "energy_above_that_mixture_meV_per_atom": 24}, "structure": {"cell": {"a": 8.971, "b": 9.137, "c": 14.613}, "sites": [["Cs", "4a", 0, 0, 0.25], ["Cs", "8j", 0.1674, 0.3391, 0], ["Cu", "4b", 0.5, 0, 0.25], ["Cl", "4c", 0, 0, 0], ["Cl", "16k", 0.1216, 0.349, 0.3446]], "relaxed_in": "r²SCAN+rVV10", "before_relaxation": {"source": "a calculated one from the Alexandria database", "space_group": "I4/mcm", "cell": {"a": 9.36, "c": 14.915}, "sites": [["Cs", "4a", 0, 0, 0.25], ["Cs", "8h", 0.1677, 0.6677, 0], ["Cu", "4b", 0, 0.5, 0.25], ["Cl", "4c", 0, 0, 0], ["Cl", "16l", 0.1332, 0.6332, 0.3455]]}}, "notes_on_the_results": {"notes": ["The lowest orders that were compared lie within 1 meV per magnetic atom of each other, so in this method the crystal would order only below about 10 K, if at all, unless other pairs of spins couple more strongly.", "The crystal's relaxation began in space group I4/mcm with 18 atoms in the primitive cell, and didn't keep that symmetry.", "The Cs₂CuCl₄ in the mixture lies 13 meV per atom below a measured form, which is in space group Pnma (COD 4124510).", "Another structure of this formula, one from Alexandria in space group I4/mcm, lies 9 meV per atom above the crystal.", "The magnetic order is undecided, since the lowest states are too close to rank with confidence.", "The starting structure's symmetry leaves electrons in a partly filled degenerate level, so strains that split it were tried too, and led to this state.", "The band gap is indirect, from Γ to the zone-boundary point k = (0, 0, 1). Both edges of the gap belong to the minority spin. The least direct gap within one spin lies at Γ. Here k is in the reciprocal axes of the conventional cell."], "on_the_method": {"known_error": "On compounds with a large volume per atom in our tests, it missed measured formation enthalpies by 0.06 eV per atom and volumes by 1.7% on average. Its competing phases and elements may have used any of our builds. Put on one zero, their energies agreed within 0.13 meV per atom in nine of ten, but about one magnetic run in fifty ended in another state."}}, "run_times": {"relaxation_and_ground_state": ["The learned potential PET-MAD, first guess at the structure, which DFT may not use (18 atoms): 13 s on 4 vCPUs (Intel Xeon).", "r²SCAN+rVV10 single point, 4 runs (18 atoms, spin-polarised): from 82 s (3×3×3 k-mesh, light settings) to 4.3 min (32 k-points, light settings) on 4 vCPUs (Intel Xeon), summing to 9.7 min.", "r²SCAN+rVV10 single point, 4 runs (spin-polarised): from 33 s (18 atoms, 4×4×4 k-mesh, light settings) to 1.9 min (18 atoms, 144 k-points) on 16 vCPUs (Intel Xeon), summing to 4.0 min.", "r²SCAN+rVV10 relaxation (18 atoms, 75 k-points, spin-polarised, 7 steps): 4.0 min on 16 vCPUs (Intel Xeon).", "r²SCAN+rVV10 single point (18 atoms, 32 k-points, light settings): 18 s on 4 vCPUs (Intel Xeon).", "r²SCAN+rVV10 single point, 15 runs (spin-polarised): from 10 s (18 atoms, 3×3×3 k-mesh, light settings) to 89 s (36 atoms, 32 k-points, light settings) on 16 vCPUs, summing to 7.0 min.", "r²SCAN+rVV10 relaxation, 3 runs (spin-polarised): from 27 s (36 atoms, 16 k-points, 5 steps) to 56 s (18 atoms, 32 k-points, 8 steps) on 16 vCPUs (Intel Xeon), summing to 1.9 min.", "r²SCAN+rVV10 single point with band energies, 2 runs (18 atoms, 72 k-points, spin-polarised): 29 s (bands at 24 k-points) and 44 s (bands at 63 k-points) on 16 vCPUs (Intel Xeon).", "Together these used 5.5 vCPU-hours."]}}